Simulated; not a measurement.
{"formula": "CoSbS", "space_group": "Pbca", "property": "band gap under pressure", "method": {"name": "r²SCAN, from cells of slightly less and more volume with the shape and atoms relaxed, at 0 K", "program": "dft", "known_error": "In our tests of r²SCAN on nine mostly stiff crystals without moments, the gap's dE/d ln V was on average 1.0 eV from the measured one and its dE/dP 7 meV per GPa, though a soft crystal's error per GPa can be many times that."}, "notes": ["The slopes leave out spin–orbit coupling, which can change them."], "caution": "Some of these results are doubtful; see the notes after them.", "structure": {"cell": {"a": 5.822, "b": 5.947, "c": 11.643}, "sites": [["Co", "8c", 0.0138, 0.166, 0.1155], ["Sb", "8c", 0.1195, 0.0499, 0.3201], ["S", "8c", 0.1319, 0.6883, 0.5652]], "relaxed_in": "r²SCAN", "starting_structure": "a measured one from the Crystallography Open Database"}, "values": {"gap_slope_with_pressure_meV_per_GPa": -3.3, "gap_slope_with_log_volume_eV": 0.41, "least_direct_gap_slope_with_log_volume_eV": 0.47, "hydrostatic_bulk_modulus_GPa": 122}, "ground_state": {"method": "r²SCAN", "program": "dft", "energy_above_hull_meV_per_atom": 0, "band_gap_eV": 0.64, "band_gap_with_spin_orbit_eV": 0.65, "magnetic_order": "none"}, "notes_on_the_results": {"notes": ["With 2% less and more volume (steps of 0.02 in ln V), and the shape and atoms relaxed, the pressure changes by +2.56 and −2.33 GPa, which is a bulk modulus of 122 GPa. Each 1% of volume changes a by 0.33%, b by 0.33% and c by 0.34%.", "The r²SCAN gap changes by −8 meV when squeezed and by +8 meV when stretched, so dE/d ln V is 0.41 eV and dE/dP is −3.3 meV per GPa.", "The least direct gap changes by −9 meV when squeezed and by +10 meV when stretched, so its dE/d ln V is 0.47 eV and its dE/dP is −3.8 meV per GPa.", "A slope of under 1 eV in the volume is within the method's error, so even its sign is unsure.", "The remaining notes are on the crystal's structure and ground state.", "Without spin–orbit coupling, a narrow gap in r²SCAN of a compound of Sb, Te, Hg or Tl can be too wide as well as too narrow."]}, "run_times": {"this_property": ["r²SCAN relaxation in a fixed cell, 6 runs (24 atoms, 100 k-points): from 17 s (1 step) to 36 s (4 steps) on 16 vCPUs (AMD EPYC), summing to 2.7 min.", "r²SCAN single point with band energies, 3 runs (24 atoms, 64 k-points, bands at 30 k-points): 13 to 18 s each on 16 vCPUs (AMD EPYC), summing to 46 s.", "Together these used 55 vCPU-minutes."]}}